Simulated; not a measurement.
{"formula": "C14H13BN6ORuS", "space_group": "P-1", "property": "spin–orbit splittings at the band edges", "method": {"name": "r²SCAN with spin–orbit coupling", "program": "dft", "known_error": "In our tests on 11 semiconductors with no atom heavier than tellurium, r²SCAN's split-off energies were typically 5% under the measured ones (in Carrier and Wei, arXiv:cond-mat/0403409), while its gaps are usually too narrow, and its spin splittings have had only one test against measurement (Sakano et al., arXiv:1205.3005)."}, "notes": ["The bands, and so the gap, were made self-consistent with spin–orbit coupling, with no atom moved.", "The crystal has an inversion, which with time reversal keeps every level twofold, so no band's spins are split.", "Coordinates of k are in the reciprocal axes of the conventional cell.", "The remaining notes are on the crystal's structure and ground state.", "In a crystal of molecules, the gap in r²SCAN+rVV10 was typically 35 to 45% narrower than by G₀W₀ in our tests."], "structure": {"cell": {"a": 8.823, "b": 9.555, "c": 10.069, "alpha": 74.07, "beta": 77.86, "gamma": 78.75}, "sites": [["Ru", "2i", 0.1658, 0.3078, 0.0909], ["B", "2i", 0.3675, 0.1031, 0.3216], ["C", "2i", 0.0212, 0.0165, 0.2384], ["C", "2i", 0.0502, 0.8879, 0.3423], ["C", "2i", 0.0683, 0.6278, 0.8531], ["C", "2i", 0.1382, 0.2667, 0.9321], ["C", "2i", 0.154, 0.656, 0.7209], ["C", "2i", 0.1609, 0.4671, 0.3361], ["C", "2i", 0.1842, 0.9024, 0.3853], ["C", "2i", 0.2173, 0.4357, 0.4625], ["C", "2i", 0.3032, 0.2964, 0.474], ["C", "2i", 0.3205, 0.6161, 0.7117], ["C", "2i", 0.3405, 0.8802, 1.0046], ["C", "2i", 0.3674, 0.5553, 0.8376], ["C", "2i", 0.3799, 0.9274, 0.8608], ["C", "2i", 0.4754, 0.7904, 0.0471], ["O", "2i", 0.1253, 0.2415, 0.829], ["N", "2i", 0.1309, 0.1018, 0.2203], ["N", "2i", 0.2096, 0.3541, 0.276], ["N", "2i", 0.2305, 0.0312, 0.3108], ["N", "2i", 0.2976, 0.2499, 0.3608], ["N", "2i", 0.4119, 0.2173, 0.0636], ["N", "2i", 0.4716, 0.1325, 0.1776], ["H", "2i", 0.017, 0.2021, 0.62], ["H", "2i", 0.0705, 0.9475, 0.8245], ["H", "2i", 0.0875, 0.5632, 0.2864], ["H", "2i", 0.0973, 0.7082, 0.6306], ["H", "2i", 0.1963, 0.5025, 0.5367], ["H", "2i", 0.2499, 0.8322, 0.4637], ["H", "2i", 0.2304, 0.9058, 0.0695], ["H", "2i", 0.3145, 0.9997, 0.783], ["H", "2i", 0.3667, 0.2269, 0.5546], ["H", "2i", 0.4028, 0.6332, 0.6143], ["H", "2i", 0.4402, 0.0236, 0.4086], ["H", "2i", 0.4845, 0.5193, 0.8615], ["H", "2i", 0.497, 0.7314, 0.1508], ["S", "2i", 0.2041, 0.5513, 0.9692]], "relaxed_in": "r²SCAN+rVV10", "starting_structure": "a measured one from the Crystallography Open Database"}, "values": {"r²SCAN_gap_without_the_coupling_eV": 2.67, "r²SCAN_gap_with_the_coupling_eV": 2.67, "valence_top_at": "Γ", "conduction_bottom_at": "near k = (0.42, 0.42, 0.67)", "valence_spin_splitting_meV": 0, "valence_spin_splitting_coefficient_α_eV_Å": 0, "conduction_spin_splitting_meV": 0, "conduction_spin_splitting_coefficient_α_eV_Å": 0}, "ground_state": {"method": "r²SCAN+rVV10", "program": "dft", "energy_above_hull_meV_per_atom": 294, "magnetic_order": "none"}, "notes_on_the_results": {"notes": ["Without the coupling, neither edge is a threefold level that lies clear of the other bands, so no split-off energy is given."]}, "run_times": {"this_property": ["r²SCAN single point, 2 runs (74 atoms): 16 s (12 k-points) and 40 s (60 k-points) on 16 vCPUs (Intel Xeon).", "r²SCAN single point with band energies, 2 runs (74 atoms, 12 k-points): 17 s (bands at 69 k-points) and 47 s (bands at 45 k-points) on 16 vCPUs.", "r²SCAN+SOC single point with band energies (74 atoms, 12 k-points, with a search for the band edges over many further k-points): 62 s on 16 vCPUs (Intel Xeon).", "Together these used 49 vCPU-minutes."]}}